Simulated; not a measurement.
{"formula": "RbSnSeS2", "space_group": "P-1", "property": "effective masses", "method": {"name": "r²SCAN+rVV10 without spin–orbit coupling or phonons, as the bare bands' conductivity masses, averaged over each edge's carriers at 300 K", "program": "The DFT code and BoltzTraP2 26.3.1", "known_error": "In our tests against HSE06 with spin–orbit coupling, r²SCAN's mean masses were 8% off for the electrons of 12 semiconductors and 13% off for the holes of nine, which were mostly too light."}, "notes": ["A carrier's mass is the harmonic mean over directions.", "The distance to the next band is the least at one k-point, among the states within 0.1 eV of the edge.", "Coordinates of k are in the reciprocal axes of the conventional cell.", "The remaining notes are on the crystal's structure and ground state.", "The gap in r²SCAN+rVV10 is typically 20 to 30% too narrow, by our tests."], "structure": {"cell": {"a": 6.761, "b": 6.54, "c": 7.998, "alpha": 92.98, "beta": 115.88, "gamma": 110.58}, "sites": [["Rb", "2i", 0.2376, 0.1778, 0.3685], ["Sn", "2i", 0.2293, 0.5266, 0.9316], ["Se", "2i", 0.1917, 0.6431, 0.6152], ["S", "2i", 0.234, 0.6839, 0.2156], ["S", "2i", 0.321, 0.201, 0.9451]], "relaxed_in": "r²SCAN+rVV10", "starting_structure": "a calculated one from the Open Quantum Materials Database"}, "values": {"electron_mass_mₑ": 0.63, "electron_masses_by_direction_mₑ": {"at 14° from c": 0.31, "at 22° from [110]": 1.1, "at 12° from [1−10]": 1.5}, "electron_density_of_states_mass_mₑ": 0.78, "effective_density_of_conduction_states_at_300_K_per_cm3": 1.7e+19, "conduction_bottom_at": "zone-boundary point k = (0, 0.5, 0)", "distance_to_the_next_conduction_band_eV": 0.69, "hole_mass_mₑ": 1.8, "hole_masses_by_direction_mₑ": {"at 3° from [111]": 0.83, "at 18° from [01−1]": 3.7, "at 11° from a": 6.4}, "hole_density_of_states_mass_mₑ": 2.3, "effective_density_of_valence_states_at_300_K_per_cm3": 8.6e+19, "valence_top_at": "zone-boundary point k = (0.5, −0.5, 0)", "distance_to_the_next_valence_band_eV": 0.52}, "ground_state": {"method": "r²SCAN+rVV10", "program": "dft", "energy_above_hull_meV_per_atom": 5, "magnetic_order": "none"}, "run_times": {"this_property": ["r²SCAN+rVV10 single point with band energies, 5 runs (10 atoms, 36 k-points): from 10 s (bands at 106 k-points) to 16 s (bands at 320 k-points) on 16 vCPUs (AMD EPYC), summing to 61 s.", "BoltzTraP2, band interpolation and Boltzmann transport (10 atoms, 3 bands, 625 irreducible k-points): 7 s on 4 vCPUs (AMD EPYC).", "Together these used 17 vCPU-minutes."]}}